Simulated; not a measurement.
{"formula": "Sn15Os3O14", "space_group": "Cm", "property": "orbital make-up of the electronic states", "method": {"name": "r²SCAN, with Löwdin's projections of the states", "program": "our DFT code", "known_error": "In our tests on 61 crystals, our DFT code and VASP agreed within 0.05 eV on a centre and 1 point on a share nine times in ten, but another choice of orbitals often changes a share by 10 to 60% of itself, and typically moves a centre by 0.1 eV, or by 0.3 for an early metal's d and 0.7 for a metal's p."}, "notes": ["Our DFT code projects the states on free atoms' orbitals, made orthogonal by Löwdin's method, and our own script averages over energy, so counts and shares are approximate.", "A shell's centre is the mean energy of the middle 80% of its filled states, over all its element's atoms, and its marks are the means around their 10% and 90% points. Its count includes its share of the bonds, so a formally empty shell has one too.", "What a shell has below the lowest energy that is counted, as in the 2s bands of N, O and F, is left out, so its count can be short.", "Energies are from the valence-band top, and states are counted down to −12 eV, or −17 for Sn 5s. A shell may have gaps between its marks, so its centre is a mean and needn't be a level. Weight in a distant band can pull a mark far out, and the centre too.", "The shares of the highest filled and the lowest empty state are means over any states that are degenerate with them. Those within 0.3 eV can differ, since a flatter band nearby can outweigh that state.", "The rest of the states lies in shells that aren't named, such as most elements' outer s, or in no orbital, as between the atoms. Most metals' empty p shells aren't projected on, so their neighbours' counts and shares take in part of that weight.", "These states are calculated without spin–orbit coupling, which would split Os 5d and Sn 5p.", "The remaining notes are on the crystal's structure and ground state.", "The gap in r²SCAN is typically 20 to 30% too narrow, by our tests."], "values": {"filled_shells": {"Sn 5s": {"electrons_per_atom": 1.2, "centre_eV": -6.08, "lower_mark_eV": -8.6, "upper_mark_eV": -1.4}, "Sn 5p": {"electrons_per_atom": 1.6, "centre_eV": -3.42, "lower_mark_eV": -6.5, "upper_mark_eV": -0.5}, "Os 5d": {"electrons_per_atom": 7.4, "centre_eV": -1.51, "lower_mark_eV": -3.8, "upper_mark_eV": -0.6}, "O 2p": {"electrons_per_atom": 5.0, "centre_eV": -4.08, "lower_mark_eV": -7.3, "upper_mark_eV": -1.9}}, "shares_within_0.3_eV_of_the_valence_band_top_percent": {"Sn 5p": 52, "Os 5d": 16, "O 2p": 16, "Sn 5s": 12, "the rest": 5}, "shares_within_0.3_eV_of_the_conduction_band_bottom_percent": {"Sn 5s": 28, "Sn 5p": 27, "Os 5d": 23, "O 2p": 10, "the rest": 11}, "shares_of_the_highest_filled_state_percent": {"Sn 5p": 56, "Os 5d": 15, "O 2p": 13, "Sn 5s": 12, "the rest": 4}, "shares_of_the_lowest_empty_state_percent": {"Sn 5p": 29, "Sn 5s": 27, "Os 5d": 18, "O 2p": 10, "the rest": 16}}, "structure": {"cell": {"a": 12.456, "b": 7.128, "c": 13.013, "beta": 108.46}, "sites": [["Sn", "2a", 0, 0, 0], ["Sn", "2a", 0.0428, 0, 0.7043], ["Sn", "2a", 0.2351, 0, 0.2368], ["Sn", "2a", 0.4595, 0, 0.9481], ["Sn", "2a", 0.5696, 0, 0.7433], ["Sn", "2a", 0.6514, 0, 0.4674], ["Sn", "2a", 0.7065, 0, 0.2067], ["Sn", "4b", 0.225, 0.2402, 0.9637], ["Sn", "4b", 0.3026, 0.2579, 0.6997], ["Sn", "4b", 0.3915, 0.2595, 0.4726], ["Sn", "4b", 0.4657, 0.2371, 0.2146], ["Os", "2a", 0.2539, 0, 0.8194], ["Os", "2a", 0.4403, 0, 0.3577], ["Os", "2a", 0.845, 0, 0.0913], ["O", "2a", 0.1804, 0, 0.0689], ["O", "2a", 0.5144, 0, 0.1155], ["O", "2a", 0.6785, 0, 0.6517], ["O", "2a", 0.7799, 0, 0.3778], ["O", "2a", 0.8994, 0, 0.7551], ["O", "2a", 0.9783, 0, 0.5366], ["O", "4b", 0.0462, 0.2529, 0.9432], ["O", "4b", 0.1416, 0.2325, 0.2395], ["O", "4b", 0.2573, 0.2775, 0.533], ["O", "4b", 0.465, 0.214, 0.6581]], "relaxed_in": "r²SCAN", "starting_structure": "a measured one from the Crystallography Open Database"}, "ground_state": {"method": "r²SCAN", "program": "our DFT code", "energy_above_hull_meV_per_atom": 0, "magnetic_order": "none"}, "run_times": {"this_property": ["Our DFT code, r²SCAN single point with density of states (32 atoms, 75 k-points, 500-point k-mesh for the density of states): 4.6 min on 16 vCPUs (AMD EPYC)."]}}